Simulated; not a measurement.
{"material": "W(110) on MoC(10−10) (tungsten carbide structure)", "family": "metal films on conducting carbides and nitrides", "design": {"metal": "W(110)", "substrate": "MoC(10-10)"}, "interface": "W(110) on MoC(10−10) (tungsten carbide structure)", "metal_structure": "bcc", "model": "A clean film on a clean face, at 0 K. It is strained to a common cell with at least six of its atoms to a layer, and never to a smaller one or a multiple of that, even where the two lattices match, so it usually meets the face at many different sites. The work of adhesion is the work to part them, or twice the metal's surface energy if that is less. The contact angle follows from it by the Young–Dupré equation.", "method": "r²SCAN+rVV10 with PAW at 450 eV, in the DFT code. The learned potential PET-MAD searched for the face's reconstruction and the film's placing, and DFT relaxed the lowest that it found, with the ceramic's lower half held and the film's outer layers rigid. There is no dipole correction. Each material's crystal and surface energy, and an insulator's band edges, were calculated once beforehand, and aren't among this design's timed runs.", "check_against_measurements": {"summary": "The work of adhesion was compared with published wetting, mostly read at second hand (Samsonov 1980, Xiao 1996, Nicholas 1998, Frage 2002, and others). Nearly all is of liquid drops, whose works were divided by 0.78, the median ratio of the liquids' measured tensions to the calculated surface energies. Only six pairs on these crystals were scored, too few for a verdict. Changes between Ag, Cu, Co and Ni on TiN were 0.89 J/m² off, against 1.68 for predicting none. The one change of substrate was 2.7 J/m² off, against a single doubtful angle for Co on ZrN, so the least change is supported only for a change of metal. On TiN and TiC, Ag, Cu, Co and Sn came out 0.5 to 1.2 J/m² too high. Pairs that reacted in the laboratory or were disputed were left out, though some are allowed here, such as Co on TiC. The angle was not scored, and the height is unchecked. Those six are all on the rock salt structure. Two that were found later, Cu on Mo₂C and Ag on Ti₂SnC, were missed by 0.1 and 0.2 J/m². The second was calculated to wet fully, so its value is just twice silver's surface energy. The other structures are unchecked, as are films of Sb, Bi and compounds.", "properties": {"work of adhesion": {"bar": "missed, with an error in a change of 1.30 J/m² where at most 0.45 was allowed, on 4 independent changes where 8 were needed", "least_change_taken_as_resolved": "1.5 J/m²"}}}, "work_of_adhesion_J_per_m2": 6.13, "work_to_part_J_per_m2": 6.13, "work_to_part_before_sides_relax_J_per_m2": 7.08, "work_to_part_by_PET_MAD_J_per_m2": 5.25, "given_back_as_sides_relax_J_per_m2": {"film": 0.23, "ceramic": 0.73}, "contact_angle_degrees": 56, "metal_surface_energy_J_per_m2": 3.91, "ceramic_surface_energy_mean_of_both_faces_J_per_m2": 3.73, "first_layer_above_highest_ceramic_atom_angstrom": 1.56, "first_layer_to_nearest_ceramic_atom": {"W–Mo": {"least_angstrom": 2.75, "mean_angstrom": 2.87, "film_atoms": 12, "film_atoms_near_the_least": 10, "near_means_within_angstrom": 0.35}, "W–C": {"least_angstrom": 2.0, "mean_angstrom": 2.15, "film_atoms": 12, "film_atoms_near_the_least": 12, "near_means_within_angstrom": 0.35}}, "in_the_top_angstrom_of_a_cell_of_the_bare_face": "1 C and 1 Mo", "area_angstrom2": 81.8, "film_principal_strains": [-0.0122, -0.0234], "angle_as_laid_between_film_shortest_in_plane_bond_and_face_shortest_repeat_degrees": 45.9, "k_mesh": [3, 3, 1], "crystals": ["MoC is indexed in P-6m2, with a = 2.906 Å, c = 2.815 Å, as DFT relaxed it. It started from the Materials Project's entry mp-2305, which PET-MAD relaxed first."], "structure_relaxed_by_PET_MAD": {"cell_angstrom": [[-5.812, -5.63, 0.0], [5.812, -8.445, 0.0], [0.0, 0.0, 27.957]], "elements": ["Mo", "Mo", "Mo", "Mo", "Mo", "Mo", "Mo", "Mo", "Mo", "Mo", "C", "C", "C", "C", "C", "C", "C", "C", "C", "C", "Mo", "Mo", "Mo", "Mo", "Mo", "Mo", "Mo", "Mo", "Mo", "Mo", "C", "C", "C", "C", "C", "C", "C", "C", "C", "C", "Mo", "Mo", "Mo", "Mo", "Mo", "Mo", "Mo", "Mo", "Mo", "Mo", "C", "C", "C", "C", "C", "C", "C", "C", "C", "C", "Mo", "Mo", "Mo", "Mo", "Mo", "Mo", "Mo", "Mo", "Mo", "Mo", "C", "C", "C", "C", "C", "C", "C", "C", "C", "C", "W", "W", "W", "W", "W", "W", "W", "W", "W", "W", "W", "W", "W", "W", "W", "W", "W", "W", "W", "W", "W", "W", "W", "W", "W", "W", "W", "W", "W", "W", "W", "W", "W", "W", "W", "W", "W", "W", "W", "W", "W", "W", "W", "W", "W", "W", "W", "W"], "positions_angstrom": [[-1.448, -9.851, 5.885], [1.458, -7.036, 5.885], [-1.448, -7.036, 5.885], [-4.354, -7.036, 5.885], [1.458, -4.221, 5.885], [-1.448, -4.221, 5.885], [-4.354, -4.221, 5.885], [-1.448, -1.406, 5.885], [1.458, -9.851, 5.885], [4.364, -7.036, 5.885], [-2.902, -8.444, 5.5], [0.004, -5.629, 5.5], [-2.902, -5.629, 5.5], [-5.808, -5.629, 5.5], [0.004, -2.814, 5.5], [-2.902, -2.814, 5.5], [0.004, -11.258, 5.5], [2.91, -8.444, 5.5], [0.004, -8.444, 5.5], [2.91, -5.629, 5.5], [0.0, -11.26, 8.004], [2.906, -8.445, 8.004], [0.0, -8.445, 8.004], [-2.906, -8.445, 8.004], [2.906, -5.63, 8.004], [0.0, -5.63, 8.004], [-2.906, -5.63, 8.004], [0.0, -2.815, 8.004], [-2.906, -2.815, 8.004], [0.0, -0.0, 8.004], [-1.453, -9.852, 8.832], [1.453, -7.037, 8.832], [-1.453, -7.037, 8.832], [-4.359, -7.037, 8.832], [1.453, -4.222, 8.832], [-1.453, -4.222, 8.832], [-4.359, -4.222, 8.832], [-1.453, -1.408, 8.832], [1.453, -9.852, 8.832], [4.359, -7.037, 8.832], [-1.454, -11.26, 10.476], [1.452, -8.445, 10.483], [-1.46, -8.439, 10.503], [1.448, -2.813, 10.525], [1.442, -5.627, 10.498], [-1.458, -5.626, 10.534], [-4.356, -5.632, 10.524], [-1.449, -2.82, 10.534], [1.462, -11.262, 10.497], [4.364, -8.451, 10.502], [-2.91, -9.855, 11.318], [-0.027, -7.026, 11.335], [-2.913, -7.039, 11.381], [0.003, -1.413, 11.38], [-0.01, -4.215, 11.39], [-2.899, -4.237, 11.39], [-0.0, -12.672, 11.317], [2.93, -9.872, 11.334], [-0.011, -9.846, 11.284], [2.914, -7.052, 11.284], [-0.01, -11.262, 12.946], [2.9, -8.434, 12.987], [0.002, -8.458, 12.988], [-2.899, -8.452, 13.033], [2.911, -5.631, 12.948], [-0.009, -5.63, 13.067], [-2.905, -5.636, 13.097], [-0.004, -2.81, 13.096], [2.913, -11.261, 13.068], [5.8, -8.44, 13.031], [-1.436, -9.901, 13.854], [1.446, -7.034, 13.589], [-1.463, -7.122, 14.005], [-4.362, -7.04, 13.89], [1.531, -4.277, 13.823], [-1.456, -4.224, 14.059], [1.365, -12.618, 13.824], [4.36, -9.771, 14.005], [1.455, -9.863, 13.587], [4.334, -6.994, 13.854], [-3.149, -7.504, 15.691], [-5.111, -9.556, 15.714], [-2.698, -10.557, 15.627], [-0.21, -11.959, 15.627], [-7.025, -11.368, 15.702], [-4.562, -12.568, 15.594], [-2.119, -13.744, 15.66], [0.24, -15.011, 15.691], [-6.603, -14.403, 15.659], [-4.16, -15.575, 15.591], [-1.695, -16.778, 15.703], [-3.61, -18.588, 15.714], [-3.39, -6.094, 17.976], [-5.331, -7.975, 17.974], [-2.914, -9.146, 17.945], [-0.486, -10.327, 17.913], [-7.267, -9.849, 18.005], [-4.848, -11.031, 17.961], [-2.424, -12.186, 17.914], [0.004, -13.368, 17.944], [-6.779, -12.906, 17.975], [-4.361, -14.072, 17.938], [-1.944, -15.237, 17.976], [-3.873, -17.112, 17.963], [-3.152, -7.62, 20.221], [-5.089, -9.497, 20.221], [-2.667, -10.67, 20.221], [-0.246, -11.843, 20.221], [-7.026, -11.374, 20.221], [-4.604, -12.547, 20.221], [-2.183, -13.719, 20.221], [0.239, -14.892, 20.221], [-6.542, -14.423, 20.221], [-4.12, -15.596, 20.221], [-1.698, -16.769, 20.221], [-3.636, -18.646, 20.221], [-3.394, -6.096, 22.457], [-5.331, -7.972, 22.457], [-2.909, -9.145, 22.457], [-0.488, -10.318, 22.457], [-7.268, -9.849, 22.457], [-4.847, -11.022, 22.457], [-2.425, -12.195, 22.457], [-0.003, -13.368, 22.457], [-6.784, -12.898, 22.457], [-4.362, -14.071, 22.457], [-1.941, -15.244, 22.457], [-3.878, -17.121, 22.457]]}, "structure_relaxed_by_DFT": {"cell_angstrom": [[-5.812, -5.63, 0.0], [5.812, -8.445, 0.0], [0.0, 0.0, 27.957]], "elements": ["Mo", "Mo", "Mo", "Mo", "Mo", "Mo", "Mo", "Mo", "Mo", "Mo", "C", "C", "C", "C", "C", "C", "C", "C", "C", "C", "Mo", "Mo", "Mo", "Mo", "Mo", "Mo", "Mo", "Mo", "Mo", "Mo", "C", "C", "C", "C", "C", "C", "C", "C", "C", "C", "Mo", "Mo", "Mo", "Mo", "Mo", "Mo", "Mo", "Mo", "Mo", "Mo", "C", "C", "C", "C", "C", "C", "C", "C", "C", "C", "Mo", "Mo", "Mo", "Mo", "Mo", "Mo", "Mo", "Mo", "Mo", "Mo", "C", "C", "C", "C", "C", "C", "C", "C", "C", "C", "W", "W", "W", "W", "W", "W", "W", "W", "W", "W", "W", "W", "W", "W", "W", "W", "W", "W", "W", "W", "W", "W", "W", "W", "W", "W", "W", "W", "W", "W", "W", "W", "W", "W", "W", "W", "W", "W", "W", "W", "W", "W", "W", "W", "W", "W", "W", "W"], "positions_angstrom": [[-1.448, -9.851, 5.885], [1.458, -7.036, 5.885], [-1.448, -7.036, 5.885], [-4.354, -7.036, 5.885], [1.458, -4.221, 5.885], [-1.448, -4.221, 5.885], [-4.354, -4.221, 5.885], [-1.448, -1.406, 5.885], [1.458, -9.851, 5.885], [4.364, -7.036, 5.885], [-2.902, -8.444, 5.5], [0.004, -5.629, 5.5], [-2.902, -5.629, 5.5], [-5.808, -5.629, 5.5], [0.004, -2.814, 5.5], [-2.902, -2.814, 5.5], [0.004, -11.258, 5.5], [2.91, -8.444, 5.5], [0.004, -8.444, 5.5], [2.91, -5.629, 5.5], [0.0, -11.26, 8.004], [2.906, -8.445, 8.004], [0.0, -8.445, 8.004], [-2.906, -8.445, 8.004], [2.906, -5.63, 8.004], [0.0, -5.63, 8.004], [-2.906, -5.63, 8.004], [0.0, -2.815, 8.004], [-2.906, -2.815, 8.004], [0.0, -0.0, 8.004], [-1.453, -9.852, 8.832], [1.453, -7.037, 8.832], [-1.453, -7.037, 8.832], [-4.359, -7.037, 8.832], [1.453, -4.222, 8.832], [-1.453, -4.222, 8.832], [-4.359, -4.222, 8.832], [-1.453, -1.408, 8.832], [1.453, -9.852, 8.832], [4.359, -7.037, 8.832], [-1.453, -11.259, 10.497], [1.453, -8.444, 10.496], [-1.46, -8.436, 10.514], [1.449, -2.812, 10.542], [1.445, -5.626, 10.516], [-1.458, -5.625, 10.543], [-4.355, -5.631, 10.542], [-1.447, -2.818, 10.543], [1.461, -11.263, 10.516], [4.367, -8.452, 10.515], [-2.901, -9.855, 11.333], [-0.017, -7.027, 11.346], [-2.906, -7.036, 11.387], [0.001, -1.405, 11.388], [-0.0, -4.213, 11.396], [-2.904, -4.228, 11.396], [-0.005, -12.66, 11.333], [2.924, -9.859, 11.346], [-0.006, -9.838, 11.302], [2.912, -7.048, 11.302], [-0.003, -11.252, 12.963], [2.897, -8.435, 12.99], [0.008, -8.451, 12.99], [-2.894, -8.451, 13.031], [2.908, -5.634, 12.963], [-0.002, -5.629, 13.064], [-2.91, -5.63, 13.082], [0.005, -2.811, 13.082], [2.907, -11.256, 13.064], [5.8, -8.434, 13.032], [-1.441, -9.886, 13.852], [1.45, -7.027, 13.591], [-1.462, -7.107, 14.006], [-4.359, -7.034, 13.892], [1.537, -4.256, 13.822], [-1.45, -4.221, 14.075], [1.37, -12.629, 13.82], [4.368, -9.78, 14.006], [1.455, -9.858, 13.59], [4.345, -7.002, 13.852], [-3.148, -7.494, 15.655], [-5.124, -9.574, 15.691], [-2.712, -10.54, 15.608], [-0.204, -11.978, 15.608], [-7.04, -11.376, 15.687], [-4.567, -12.578, 15.577], [-2.111, -13.742, 15.618], [0.231, -15.028, 15.655], [-6.616, -14.406, 15.617], [-4.158, -15.572, 15.576], [-1.69, -16.774, 15.687], [-3.607, -18.578, 15.691], [-3.399, -6.102, 17.934], [-5.328, -7.974, 17.934], [-2.921, -9.153, 17.905], [-0.487, -10.324, 17.878], [-7.27, -9.853, 17.964], [-4.851, -11.034, 17.925], [-2.428, -12.196, 17.878], [0.005, -13.368, 17.906], [-6.776, -12.904, 17.937], [-4.364, -14.075, 17.906], [-1.952, -15.245, 17.937], [-3.876, -17.117, 17.925], [-3.152, -7.624, 20.182], [-5.09, -9.501, 20.182], [-2.668, -10.674, 20.182], [-0.247, -11.846, 20.182], [-7.027, -11.377, 20.182], [-4.606, -12.55, 20.182], [-2.184, -13.723, 20.182], [0.238, -14.896, 20.182], [-6.543, -14.427, 20.182], [-4.121, -15.6, 20.182], [-1.7, -16.772, 20.182], [-3.637, -18.649, 20.182], [-3.395, -6.099, 22.418], [-5.332, -7.976, 22.418], [-2.91, -9.149, 22.418], [-0.489, -10.322, 22.418], [-7.269, -9.852, 22.418], [-4.848, -11.025, 22.418], [-2.426, -12.198, 22.418], [-0.004, -13.371, 22.418], [-6.785, -12.902, 22.418], [-4.363, -14.075, 22.418], [-1.942, -15.248, 22.418], [-3.879, -17.124, 22.418]]}, "notes_on_the_results": {"warnings": ["The ceramic's top, from which the height is taken, is at its highest C, and 0.42 Å above the bare face's. Of the atoms in its outer 1 Å, 8 of 10 C have risen by 0.16 to 0.42 Å. The rest have kept their heights within 0.1 Å."]}, "run_times": ["search of a film's placings with PET-MAD (128 atoms): 69 s on 16 vCPUs (Intel Xeon).", "r²SCAN+rVV10 relaxation of a slab, 5 runs (48 to 128 atoms): 19 to 465 s each on 16 vCPUs (AMD EPYC)."]}